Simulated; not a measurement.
{"formula": "SrLaS2F", "space_group": "P4/nmm", "property": "phonon spectrum", "method": {"name": "harmonic phonons by finite displacements in r²SCAN", "program": "The DFT code for the forces and phonopy 4.13 for the interpolation, with our own scripts for the force constants and sums", "known_error": "In our tests of r²SCAN on insulators without moments, the highest optical frequency at Γ, without any longitudinal shift, was typically 1.3% from the measured one (91 crystals) and the entropy at 298 K 1.2% (62), with nine in ten within about 6 and 4%, but one soft polar mode was 30% too low."}, "notes": ["The force constants are from frozen waves at 8 distinct wavevectors, on a superlattice that is at least 11 Å across.", "The LO–TO splitting is from Born charges and ε∞ found by perturbation theory with r²SCAN.", "The sums over the modes are given whether or not the crystal survives to each temperature, and leave out anharmonicity and thermal expansion.", "An instability between the calculated wavevectors could be missed, as could a weak one to a uniform strain.", "The Debye temperature is that of a Debye spectrum with the same mean frequency, and can lie far from the usual one, which rests on the sound waves.", "Wavevectors q are in the reciprocal axes of the conventional cell."], "caution": "Some of these results are doubtful; see the notes after them.", "values": {"has_imaginary_modes": null, "highest_frequency_cm-1": 375, "optical_frequencies_at_gamma_cm-1": [2, 2, 46, 46, 83, 87, 87, 96, 120, 120, 126, 126, 162, 184, 188, 188, 188, 203, 203, 228, 228, 236, 276, 293, 293, 372, 375], "frequencies_at_zone_boundary_cm-1": {"Z": [1, 1, 7, 7, 46, 46, 49, 53, 86, 86, 114, 121, 121, 126, 126, 163, 180, 188, 188, 203, 203, 216, 228, 228, 236, 293, 293, 371, 373, 374], "M": [62, 62, 99, 99, 102, 102, 110, 110, 116, 116, 152, 152, 160, 160, 161, 161, 170, 170, 198, 198, 204, 204, 225, 225, 248, 248, 297, 297, 339, 339], "A": [63, 63, 99, 99, 103, 103, 110, 110, 116, 116, 153, 153, 159, 159, 160, 160, 170, 170, 198, 198, 204, 204, 225, 225, 248, 248, 297, 297, 339, 339], "X": [71, 71, 78, 78, 90, 90, 91, 91, 105, 105, 138, 138, 162, 162, 168, 168, 175, 175, 213, 213, 240, 240, 262, 262, 269, 269, 291, 291, 331, 331], "R": [73, 73, 78, 78, 87, 87, 90, 90, 105, 105, 141, 141, 162, 162, 168, 168, 174, 174, 213, 213, 240, 240, 262, 262, 269, 269, 291, 291, 331, 331]}, "dispersion_cm-1": {"(ζ, 0, 0)": {"ζ = 0": [0, 0, 0, 2, 17, 46, 46, 83, 87, 87, 96, 120, 126, 126, 138, 162, 184, 188, 188, 203, 203, 217, 228, 236, 276, 293, 293, 309, 372, 375], "ζ = 1/4*": [34, 50, 56, 69, 71, 71, 93, 94, 115, 117, 117, 118, 131, 138, 145, 164, 176, 176, 192, 213, 228, 235, 238, 244, 270, 284, 296, 302, 348, 356], "ζ = 1/2": [71, 71, 78, 78, 90, 90, 91, 91, 105, 105, 138, 138, 162, 162, 168, 168, 175, 175, 213, 213, 240, 240, 262, 262, 269, 269, 291, 291, 331, 331]}, "(ζ, ζ, 0)": {"ζ = 0": [0, 0, 0, 2, 17, 46, 46, 83, 87, 87, 96, 120, 126, 126, 138, 162, 184, 188, 188, 203, 203, 217, 228, 236, 276, 293, 293, 309, 372, 375], "ζ = 1/4": [50, 71, 73, 73, 85, 86, 104, 122, 122, 125, 134, 135, 136, 142, 148, 164, 168, 174, 198, 219, 219, 232, 242, 245, 255, 261, 295, 313, 333, 348], "ζ = 1/2": [62, 62, 99, 99, 102, 102, 110, 110, 116, 116, 152, 152, 160, 160, 161, 161, 170, 170, 198, 198, 204, 204, 225, 225, 248, 248, 297, 297, 339, 339]}, "(0, 0, ζ)": {"ζ = 0": [0, 0, 0, 2, 2, 46, 46, 87, 87, 94, 96, 120, 120, 126, 126, 162, 184, 188, 188, 203, 203, 215, 228, 228, 236, 293, 293, 372, 372, 375], "ζ = 1/4*": [1, 1, 5, 5, 26, 46, 46, 75, 87, 87, 109, 120, 120, 126, 126, 162, 182, 188, 188, 203, 203, 216, 228, 228, 236, 293, 293, 372, 373, 375], "ζ = 1/2": [1, 1, 7, 7, 46, 46, 49, 53, 86, 86, 114, 121, 121, 126, 126, 163, 180, 188, 188, 203, 203, 216, 228, 228, 236, 293, 293, 371, 373, 374]}}, "density_of_states": {"bin_width_cm-1": 20, "percent_of_modes": [0, 1, 3, 9, 9, 9, 10, 8, 11, 2, 6, 8, 6, 4, 5, 2, 4, 2, 1]}, "mean_frequency_cm-1": 175, "mean_frequency_by_element_cm-1": {"Sr": 124, "La": 109, "S": 193, "F": 254}, "debye_temperature_of_the_mean_frequency_K": 335, "widest_gap_cm-1": 0, "zero_point_energy_meV_per_atom": 32.5, "vibrational_free_energy_meV_per_atom": {"50 K": 32, "100 K": 28, "200 K": 9, "298 K": -21, "600 K": -155, "1000 K": -391}, "vibrational_entropy_J_per_K_mol_atoms": {"50 K": 3.7, "100 K": 11.5, "200 K": 24.5, "298 K": 33.5, "600 K": 50.2, "1000 K": 62.8}, "isochoric_heat_capacity_J_per_K_mol_atoms": {"50 K": 7.2, "100 K": 15.3, "200 K": 21.5, "298 K": 23.3, "600 K": 24.5, "1000 K": 24.8}, "isochoric_specific_heat_at_298_K_J_per_g_K": 0.375, "mean_on_site_force_constant_N_per_m": {"Sr": 94, "La": 130, "S": 82, "F": 76}, "rms_displacement_along_one_axis_at_298_K_Å": null, "rms_displacement_along_one_axis_at_0_K_Å": null, "rms_displacement_by_axis_at_298_K_Å": null}, "structure": {"origin_choice": 2, "cell": {"a": 4.125, "c": 14.277}, "sites": [["Sr", "2c", 0.25, 0.25, 0.0972], ["La", "2c", 0.25, 0.25, 0.6278], ["S", "2c", 0.25, 0.25, 0.4072], ["S", "2c", 0.25, 0.25, 0.8104], ["F", "2a", 0.75, 0.25, 0]], "relaxed_in": "r²SCAN", "starting_structure": "a calculated one from the Alexandria database"}, "ground_state": {"method": "r²SCAN", "program": "dft", "energy_above_hull_meV_per_atom": 122, "magnetic_order": "none"}, "notes_on_the_results": {"notes": ["No mode is imaginary at the wavevectors that were calculated. Between them the interpolation dips to 18i cm⁻¹ in a few modes, which is probably its own error. Calculated directly at q = (1/8, 0, 0), where it gave 16i, the lowest mode is 17 cm⁻¹.", "The mode of 1 cm⁻¹ at Z is within the calculation's noise of zero, and so might be imaginary.", "The optical frequencies at Γ are without the shift of the longitudinal modes, which takes none above the highest.", "The zone's boundary is listed only where a wave doubles the cell. The softest mode there has 83% of its kinetic energy on La and 17% on S, and moves the atoms mostly perpendicular to c.", "The spectrum has no gap wider than 6 cm⁻¹.", "The displacements are unsettled and may be far off, and the sums at 50 to 200 K are less sure than the rest, since they rest on the longest waves, which the interpolation makes too soft.", "The dispersion's lines are in the reciprocal axes of the conventional cell, and run from Γ up to the wave that doubles the primitive cell. A point with * is interpolated, which is least sure for the lowest branches, and can make a real mode imaginary. At ζ = 0 the longitudinal modes have their shift for that direction. Here the interpolation may well make the lowest modes too soft.", "The remaining notes are on the crystal's structure and ground state.", "At its size, the gap in r²SCAN is typically 20 to 40% too narrow, by our tests, and can be under half the real one."]}, "run_times": {"this_property": ["r²SCAN single point, 2 runs (10 atoms): 25 s (256 k-points) and 35 s (224 k-points) on 4 vCPUs (Intel Xeon).", "r²SCAN single point, 47 runs: from 12 s (10 atoms, 256 k-points) to 7.0 min (80 atoms, 28 k-points) on 16 vCPUs, summing to 41 min.", "r²SCAN DFPT permittivity and Born charges with their ground state (10 atoms, 243 k-points, further k-points of its own for the field's response): 20 s on 16 vCPUs (AMD EPYC).", "phonopy, phonon spectrum and thermal properties from given force constants (10 atoms): 3 s on 4 vCPUs (AMD EPYC).", "phonopy, phonon density of states from given force constants (10 atoms): 2 s on 4 vCPUs (AMD EPYC).", "phonopy, phonon dispersion from given force constants (10 atoms): 2 s on 4 vCPUs (AMD EPYC).", "Together these used 11 vCPU-hours."]}}